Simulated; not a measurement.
{"formula": "Ba6SbSe4", "space_group": "Cmcm", "property": "core-level shift in X-ray photoemission", "of": {"line": "Se 3d", "reference": "2H-NbSe₂, in space group 194"}, "method": {"name": "r²SCAN without spin–orbit coupling, with a core electron lifted to the Fermi level on one atom in a supercell of 110 atoms, and the valence electrons relaxed (ΔSCF). Our own script subtracts the reference crystal's result", "program": "VASP 6.6.1", "known_error": "Our only tests on magnets were ten lines of Fe, Co, Ni, NiO, Co₃Sn₂S₂, CuBi₂O₄ and VN (to which r²SCAN gives moments), of which divalent Cu's lay 1.5 eV below the measured one, and the others from 0.7 below to 0.4 above, while in ionic oxides without moments most lines were about 1 eV too high."}, "notes": ["The sites of Se are numbered as the structure lists them, and a value without a site is the mean over its atoms.", "A positive shift is a higher binding energy than the reference's. The initial-state part is from the level's depth in the ground state, and the screening part is positive where the hole is screened less well than in the reference. Satellites, vibrations and surfaces are left out.", "The level's depth is from the crystal's own cell, and the screening part from two runs of the supercell with the same settings, with the hole and without. There the hole's atom is a species of its own, and the others may have softer PAW files.", "The reference was calculated at its measured structure.", "The remaining notes are on the crystal's structure and ground state.", "r²SCAN+rVV10 can give a metal moments that are too large, or that the real one lacks, and can choose the wrong order."], "caution": "The crystal's structure or ground state is in some doubt; see the notes after the results.", "structure": {"cell": {"a": 4.748, "b": 15.308, "c": 23.603}, "sites": [["Ba", "4a", 0, 0, 0], ["Ba", "4c", 0, 0.1732, 0.25], ["Ba", "8f", 0, 0.2727, 0.5858], ["Ba", "8f", 0, 0.4543, 0.1654], ["Sb", "4c", 0, 0.8403, 0.25], ["Se", "8f", 0, 0.0921, 0.1233], ["Se", "8f", 0, 0.3619, 0.0415]], "relaxed_in": "r²SCAN+rVV10", "starting_structure": "a calculated one from the Alexandria database"}, "values": {"binding_energy_from_the_fermi_level_eV": 54.35, "binding_energy_shift_eV": 1.25, "initial_state_part_eV": 0.62, "screening_part_eV": 0.63, "binding_energy_from_the_fermi_level_by_site_eV": {"Se1": 54.29, "Se2": 54.41}, "binding_energy_shift_by_site_eV": {"Se1": 1.19, "Se2": 1.31}, "initial_state_part_by_site_eV": {"Se1": 0.57, "Se2": 0.66}, "screening_part_by_site_eV": {"Se1": 0.62, "Se2": 0.65}, "counted_from": "the Fermi level", "reference_counted_from": "the Fermi level"}, "ground_state": {"method": "r²SCAN+rVV10", "program": "our DFT code", "energy_above_hull_meV_per_atom": 34, "magnetic_order": "ferromagnetic", "kind_of_order_is_decided_in_this_method": false}, "notes_on_the_results": {"notes": ["The spins were started in the crystal's ferromagnetic order. The reference, 2H-NbSe₂, is calculated with no moments allowed, so any shift includes what the moments themselves do.", "The remaining notes are on the crystal's structure and ground state.", "The magnetic order is undecided, since a rougher run with opposed spins, which are slight within the atomic spheres, ended near or below parallel spins and wasn't followed up.", "The ground state's bands, in r²SCAN+rVV10, touch or overlap only slightly, and that functional can close a real gap."]}, "run_times": {"this_property": ["VASP, r²SCAN ground state with its core levels, 2 runs: 56 s (6 atoms, 784 k-points) and 45 min (22 atoms, 225 k-points, spin-polarised) on 16 vCPUs (AMD EPYC).", "VASP, r²SCAN ΔSCF core-level binding energy from a ground state and a core-hole run, 3 runs: from 11 min (54 atoms, 3×3×3 k-mesh) to 1.9 h (110 atoms, 8 k-points, spin-polarised) on 16 vCPUs (AMD EPYC), summing to 3.7 h.", "Together these used 72 vCPU-hours.", "Its runs, timed or not, include those on its reference."]}}